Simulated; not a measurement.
{"formula": "SrTaAsO6", "space_group": "P312", "property": "elastic stiffness", "method": {"name": "r²SCAN, from the stresses under strains of about 1% with the atoms relaxed, at 0 K", "program": "dft", "known_error": "In our tests of r²SCAN on semiconductors and insulators without moments, the bulk modulus was typically 6% from the measured one (167 crystals), and the shear modulus 4%, mostly too high (57)."}, "notes": ["The constants are the independent ones, in Voigt's notation, with x along a and y in the plane of a and b.", "The first three moduli are a polycrystal's, as Hill's means of Reuss's and Voigt's bounds, and they give the sound speeds and the Debye temperature. The hydrostatic bulk modulus is a single crystal's, in the limit of zero pressure. The minimum conductivity is Cahill's estimate of what vibrations alone would carry in the same solid fully disordered, at high temperature, and isn't the crystal's.", "An elastically stable crystal can still have unstable vibrations.", "The values leave out spin–orbit coupling.", "The remaining notes are on the crystal's structure and ground state.", "In a wide-gap oxide of Ti, V, Nb, Ta, Mo or W, the gap in r²SCAN is typically 0 to 15% below the measured edge of absorption, by our tests."], "structure": {"cell": {"a": 5.128, "c": 5.345}, "sites": [["Sr", "1a", 0, 0, 0], ["Ta", "1d", "1/3", "2/3", 0.5], ["As", "1f", "2/3", "1/3", 0.5], ["O", "6l", 0.3939, 0.0208, 0.3023]], "relaxed_in": "r²SCAN", "starting_structure": "a calculated one from the Alexandria database"}, "values": {"bulk_modulus_GPa": 112, "shear_modulus_GPa": 51.0, "young_modulus_GPa": 133, "poisson_ratio": 0.3, "elastically_stable": true, "elastic_constants_GPa": {"C11": 259, "C12": 128, "C13": 56.9, "C33": 119, "C44": 42.1, "C15": 19.4}, "density_g_per_cm3": 6.0, "hydrostatic_bulk_modulus_GPa": 99.5, "bulk_modulus_bounds_GPa": [99.5, 124], "shear_modulus_bounds_GPa": [45.7, 56.3], "universal_anisotropy_index": 1.4, "bulk_over_shear_modulus": 2.19, "young_moduli_along_x_y_z_GPa": [169, 169, 102], "linear_compressibilities_along_x_y_z_per_TPa": [1.57, 1.57, 6.92], "longitudinal_sound_speed_km_per_s": 5.48, "transverse_sound_speed_km_per_s": 2.92, "mean_sound_speed_km_per_s": 3.26, "debye_temperature_K": 407, "minimum_lattice_thermal_conductivity_W_per_m_K": 1.1}, "ground_state": {"method": "r²SCAN", "program": "dft", "energy_above_hull_meV_per_atom": 71, "magnetic_order": "none"}, "run_times": {"this_property": ["r²SCAN relaxation in a fixed cell for the elastic constants, 4 runs (9 atoms, 6×6×6 k-mesh): from 19 s (5 steps) to 23 s (6 steps) on 16 vCPUs (Intel Xeon), summing to 85 s.", "r²SCAN relaxation in a fixed cell for the elastic constants (9 atoms, 6×6×6 k-mesh, 2 steps): 20 s on 4 vCPUs (Intel Xeon).", "Together these used 24 vCPU-minutes."]}}